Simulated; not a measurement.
{"step": "SiHN(CH3)2* → SiN(CH3)2* + H*", "face": "C49-TiSi₂(021)", "about": "Part of a network of reactions for the thermal atomic layer deposition of TiSi2 on itself. The slab was cut from the crystal at rev-vdW-DF2's lattice (a = 3.537, b = 13.585, c = 3.572 Å), and is 8.6 Å thick, with its lowest 56% of atoms held and Si outermost. In rev-vdW-DF2 it had the lowest surface energy, by only 0.1%, of 34 endings of 9 low-index faces that aren't polar, each in its smallest cell, at chemical potentials midway between those of the film's equilibria with its two neighbouring solids. In rev-vdW-DF2's tests of this slab with Cl, CO and an adatom, a finer k-mesh than the energies' moved an energy of adsorption by up to 0.010 eV (0.7%), a wider cell (where the site was the same) by 0.01 eV (0.8%), and more held layers by 0.04 eV (3.3%), where the percentages are of those energies' mean size. By rev-vdW-DF2's static energies this ending would take up more Si even at the film's Si-poor limit, so a lone fragment here binds to a face that would probably be partly covered. The solid TiSi2 of a cycle's reactions is the usual form, against which this one's static energy is -0.015 eV an atom in rev-vdW-DF2. The film is taken to be this form of the crystal, though it may grow in another, or be amorphous.", "method": "Plane-wave PAW DFT in our DFT code. rev-vdW-DF2 made the structures and vibrations, from starts that learned potentials proposed, and r²SCAN+rVV10, optB88-vdW and RPBE are single points on those structures. optB88-vdW is close kin to rev-vdW-DF2, so their agreement shows little, and RPBE has no dispersion, so it binds large fragments too weakly. A star marks what is adsorbed. Each fragment is alone in its cell on a clean face, where a film that grows is crowded and rough. Energies are electronic, with no zero-point energy unless they say so. The slab is Ti30Si60, with its lowest 50 atoms held, in a cell of 1.36 nm² by 27.5 Å, with a dipole correction. Its k-mesh is 2×2 shifted for structures and 3×3 for energies, which are extrapolated from a Gaussian smearing of 0.2 eV. Each energy had a search for lower electronic states. rev-vdW-DF2's also tested for a magnet, and the other methods have spin only where it found one. Wavenumbers are with the slab held still, so by the reduced mass the stretch of a bond to one of its atoms is too low, by up to about half where that atom is much the lighter. Reactants and products are each at their lowest found, and apart, from runs that aren't among those timed here. Atoms count as bonded within 1.22 times the sum of their covalent radii plus 0.1 Å, and hollows of different stacking aren't told apart.", "search": "The learned potential PET-MAD began 18 scans and 40 guesses with the bonds half made, and refined the lowest, which it also tried at 24 other places. Another learned potential climbed from 32 copies of the lowest tops. DFT tried 4 of the lowest paths, and a lower one may exist. Moves between sites and conformers are taken to be faster than the step. One calculator jumped between all these structures, which is the likely cause of any warning on its trajectory's energy.", "known_errors": ["Against 15 barriers of small molecules on Ru, Rh, Ir and NiAl, derived from measurements (three are those of functionals that match molecular beams, one of them RPBE), the mean absolute error was 0.41 eV (46% of the mean size) in rev-vdW-DF2, 0.50 (55%) in r²SCAN+rVV10, 0.35 (39%) in optB88-vdW and 0.16 (18%) in RPBE. On average rev-vdW-DF2 put the 7 from the gas 0.56 eV (77%) too low, the 5 splittings on the surface 0.29 eV (31%) too low and the 3 recombinations 0.28 eV (22%) too high. In rev-vdW-DF2, 29 differences between them of over 0.2 eV (0.87 on average) were 58% off, and 86% had the right sign. So rev-vdW-DF2 missed our pass mark (0.2 eV and 25%, with differences under 50% off and 85% right in sign). RPBE met it. Trends between faces are barely tested. No measured case had a halogen, a precursor or a large ligand, or was on Mo or a silicide.", "A random 162 steps were searched again on PET-MAD alone, about three times as hard and from another seed. In rev-vdW-DF2 its top was over 0.1 eV lower (about 14% of a typical barrier) in 24, and that much higher in 11. Only 10 of the lower ones were converged saddles that lead to the products, and those were at most 0.5 eV lower.", "As a test of the program alone, VASP made r²SCAN+rVV10 single points on the same structures for 1099 steps of smaller fragments without spin. Its barriers differed from our DFT code's by a mean 0.004 eV (0.6% of their mean size), and by at most 0.03."], "outcome": "The top is a saddle that was converged on DFT's forces, with a negative curvature along its mode. DFT relaxations from its two sides gave the structures before and after it. Those could stop at 0.05 eV/Å, so either may be a shelf and no true minimum.", "top_above_the_reactants_eV": {"rev-vdW-DF2": 0.39, "r²SCAN+rVV10": 0.47, "optB88-vdW": 0.45, "RPBE": 0.23, "range": "0.24 eV, 62% of their mean size (0.08 eV without RPBE)"}, "reaction_energy_eV": {"rev-vdW-DF2": -0.32, "r²SCAN+rVV10": -0.38, "optB88-vdW": -0.27, "RPBE": -0.5, "range": "0.23 eV, 63% of their mean size (0.11 eV without RPBE)", "signs": "agree"}, "rates": {"about": "By transition-state theory, at kT/h over the highest in free energy of the top and the two sides, with no tunnelling, diffusion or count of equivalent paths. Where two fragments meet, a constant is per site, and is to be multiplied by both coverages. The adsorbate's atoms vibrate harmonically on a rigid slab, with imaginary modes and those under 50 cm⁻¹ raised to that, which understates the entropy of what is loosely bound.", "°C": [200, 300, 400], "forward": {"rev-vdW-DF2_zero_point_change_to_the_top_eV": -0.1, "rev-vdW-DF2_prefactor_over_the_top_at_300_°C_per_s": "2.2e+14", "log10_rate_constant_per_s": {"rev-vdW-DF2": [11.1, 11.8, 12.2], "r²SCAN+rVV10": [10.3, 11.1, 11.6], "optB88-vdW": [10.5, 11.3, 11.8], "RPBE": [12.8, 13.1, 13.1], "range": [2.5, 2.0, 1.5], "range_without_RPBE": [0.8, 0.7, 0.6]}}, "backward": {"rev-vdW-DF2_zero_point_change_to_the_top_eV": -0.05, "rev-vdW-DF2_prefactor_over_the_top_at_300_°C_per_s": "7.5e+12", "log10_rate_constant_per_s": {"rev-vdW-DF2": [5.8, 7.1, 8.0], "r²SCAN+rVV10": [4.2, 5.8, 6.9], "optB88-vdW": [5.6, 6.9, 7.9], "RPBE": [5.5, 6.7, 7.5], "range": [1.6, 1.3, 1.1], "range_without_RPBE": [1.6, 1.3, 1.1]}}}, "in_rev-vdW-DF2": {"apart": {"SiHN(CH3)2*": "N to 1 Si; Si to 2 Si and 1 Ti", "SiN(CH3)2*": "Si to 4 Si and 2 Ti", "H*": "H to 1 Si"}, "along_the_path": {"before": {"eV_against_the_top_on_the_structures_mesh": -0.17, "parting_Si10–H11_Å": 1.66, "bonded": "Si to 4 Si and 2 Ti; H to 1 Ti"}, "top": {"eV_against_the_top_on_the_structures_mesh": 0.0, "parting_Si10–H11_Å": 2.16, "bonded": "Si to 4 Si and 2 Ti; H to 1 Ti"}, "after": {"eV_against_the_top_on_the_structures_mesh": -0.37, "parting_Si10–H11_Å": 3.73, "bonded": "Si to 4 Si and 2 Ti; H to 1 Si and 1 Ti"}}, "at_the_top": {"bonds_to_the_slab_Å": {"Si10–Ti(s)": [2.51, 2.71], "Si10–Si(s)": [2.58, 2.71, 2.72, 2.88], "H11–Ti(s)": [1.8]}, "own_bonds_Å": {"C1–N5": 1.46, "N5–C6": 1.46, "N5–Si10": 1.72}, "bader_charge_e": -0.34, "bader_charges_e": {"C1": 0.35, "N5": -1.45, "C6": 0.35, "Si10": 0.74}, "work_function_eV": {"clean": 4.95, "with_it": 4.33}, "d_band_centre_of_the_bonded_atoms_when_clean_eV": 1.01, "largest_move_of_a_slab_atom_Å": 0.18, "wavenumbers_cm-1": "660i 49 66 72 102 147 161 188 192 263 329 378 596 668 974 1051 1073 1119 1160 1269 1395 1419 1421 1431 1443 1460 1465 2889 2892 2931 2938 3005 3009", "structure_Å": "C1 0.00 0.00 3.21; H2 -0.66 -0.69 3.76; H3 0.66 -0.60 2.56; H4 0.63 0.54 3.94; N5 -0.78 0.94 2.41; C6 -1.72 1.74 3.17; H7 -2.28 2.41 2.51; H8 -1.19 2.36 3.92; H9 -2.45 1.10 3.71; Si10 -0.75 0.94 0.69; H11 1.37 0.53 0.65; Si(s) -1.53 0.30 -2.00; Ti(s) -1.63 2.81 -1.05; Ti(s) 0.97 0.55 -1.10; Si(s) -3.26 0.85 -0.34; Si(s) -0.79 -1.41 -0.37; Si(s) 0.82 3.06 0.04"}}, "run_times": ["a search for a fragment's poses with the learned potential PET-MAD (101 atoms): 672 s on 16 vCPUs (AMD EPYC).", "a search for a step's saddles with the learned potential PET-MAD (101 atoms): 799 s on 16 vCPUs (AMD EPYC).", "rev-vdW-DF2 search for a saddle and its ends in our DFT code, with the learned potential PET-MAD choosing the steps, 2 runs (101 atoms): 499 to 837 s each on 16 vCPUs (AMD EPYC, Intel Xeon).", "rev-vdW-DF2 relaxation of a slab in our DFT code (90 atoms): 52 s on 16 vCPUs (Intel Xeon).", "rev-vdW-DF2 single point on a slab in our DFT code, with a search for lower electronic states, 3 runs (90 to 101 atoms): 22 to 345 s each on 16 vCPUs (AMD EPYC).", "r²SCAN+rVV10 single point on a slab in our DFT code, with a search for lower electronic states, 2 runs (90 to 101 atoms): 124 to 263 s each on 16 vCPUs (AMD EPYC, Intel Xeon).", "optB88-vdW single point on a slab in our DFT code, with a search for lower electronic states, 2 runs (90 to 101 atoms): 54 to 68 s each on 16 vCPUs (AMD EPYC, Intel Xeon).", "RPBE single point on a slab in our DFT code, with a search for lower electronic states, 2 runs (90 to 101 atoms): 38 to 50 s each on 16 vCPUs (AMD EPYC).", "searches for saddles and their ends with a learned potential, and not DFT (101 atoms): 36 s on one shared H100.", "rev-vdW-DF2 force constants of an adsorbate by finite differences in our DFT code, 2 runs (101 atoms): 688 to 1,057 s each on 16 vCPUs (Intel Xeon)."]}